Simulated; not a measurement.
{"formula": "Ca2Zn16Al", "space_group": "R3m", "property": "electric field gradients and quadrupole couplings", "method": {"name": "r²SCAN", "program": "dft", "known_error": "In our tests on 74 crystals, 83 quadrupole couplings of various elements lay typically 10% from the measured ones, and within 25% four times in five, though small ones can be far off."}, "notes": ["The gradients are for atoms at rest. Vzz is the tensor's principal value of largest size. A coupling is the size of eQVzz/h, for the isotope's tabulated quadrupole moment Q (Stone, IAEA, INDC(NDS)-0833, 2021). A site's number counts its element's sites in the structure's order."], "caution": "Some of these results are doubtful; see the notes after them.", "values": {"sites": {"Ca1": {"Vzz_1e21_V_per_m2": 0.17, "asymmetry": 0.0, "isotope": "43Ca", "quadrupole_coupling_size_MHz": 0.165, "highest_NQR_line_MHz": 0.035}, "Ca2": {"Vzz_1e21_V_per_m2": 0.0}, "Zn1": {"Vzz_1e21_V_per_m2": -2.68, "asymmetry": 0.0, "isotope": "67Zn", "quadrupole_coupling_size_MHz": 7.9, "highest_NQR_line_MHz": 2.37}, "Zn2": {"Vzz_1e21_V_per_m2": -1.18, "asymmetry": 0.64, "isotope": "67Zn", "quadrupole_coupling_size_MHz": 3.48, "highest_NQR_line_MHz": 0.978}, "Zn3": {"Vzz_1e21_V_per_m2": -1.29, "asymmetry": 0.26, "isotope": "67Zn", "quadrupole_coupling_size_MHz": 3.81, "highest_NQR_line_MHz": 1.13}, "Zn4": {"Vzz_1e21_V_per_m2": -1.17, "asymmetry": 0.51, "isotope": "67Zn", "quadrupole_coupling_size_MHz": 3.45, "highest_NQR_line_MHz": 0.99}, "Zn5": {"Vzz_1e21_V_per_m2": 2.9, "asymmetry": 0.84, "isotope": "67Zn", "quadrupole_coupling_size_MHz": 8.56, "highest_NQR_line_MHz": 2.32}, "Al": {"Vzz_1e21_V_per_m2": -1.79, "asymmetry": 0.0, "Vzz_axis": "along c (towards a neighbouring Zn)", "isotope": "27Al", "quadrupole_coupling_size_MHz": 6.35, "highest_NQR_line_MHz": 1.91}}}, "structure": {"cell": {"a": 8.944, "c": 13.058}, "sites": [["Ca", "3a", 0, 0, 0], ["Ca", "3a", 0, 0, 0.3225], ["Zn", "3a", 0, 0, 0.5595], ["Zn", "9b", 0.1633, 0.8367, 0.1487], ["Zn", "9b", 0.1657, 0.8343, 0.4941], ["Zn", "9b", 0.1701, 0.8299, 0.8401], ["Zn", "18c", 0, 0.2962, 0.6607], ["Al", "3a", 0, 0, 0.7574]], "relaxed_in": "r²SCAN", "starting_structure": "a calculated one from the Materials Project"}, "ground_state": {"method": "r²SCAN", "program": "dft", "energy_above_hull_meV_per_atom": 16, "magnetic_order": "none"}, "notes_on_the_results": {"notes": ["By Löwdin's projections, Al's p orbital along the axis of Vzz holds 1.22 electrons, and the two across it 1.15 each on average. These counts move charge from anions to cations, so they compare only between sites with like neighbours, and to about 0.03 electron. In our tests an imbalance of under 0.2 electron followed the gradient poorly.", "At Ca2, Vzz is under 0.005 in size, and is counted as zero.", "At Ca1, Zn1, Zn2, Zn3, Zn4 and Zn5, a coarser mesh of k-points may change the gradient by up to a quarter, or by 0.04 × 10²¹ V/m² where it is small.", "Where the asymmetry is near 1, Vzz's sign and axis say little."]}, "run_times": {"this_property": ["r²SCAN single point with electric field gradients, 2 runs (19 atoms): 29 s (400 k-points) and 38 s (686 k-points) on 16 vCPUs (AMD EPYC).", "r²SCAN single point (19 atoms, 400 k-points): 32 s on 16 vCPUs (AMD EPYC).", "Together these used 26 vCPU-minutes."]}}